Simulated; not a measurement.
{"formula": "K3PuO4", "space_group": "Cmmm", "property": "relaxed structure and formation energy", "method": {"name": "r²SCAN", "program": "dft", "known_error": "On compounds of Pa to Cm in our tests, with or without rVV10, it missed over 50 measured formation enthalpies by 0.07 to 0.08 eV per atom and 147 volumes by 2.2% on average."}, "notes": ["A learned potential took the relaxation's first steps, and DFT finished it. No distortion of lower symmetry was looked for, except any that an order of spins or orbitals brings, so the crystal may be unstable against one.", "The values with spin–orbit coupling rest on a further run, with no atom moved and the spins started along c. All the others leave it out. With Pa to Cm we haven't tested the coupling's effect on the formation energy against measurement, and it can differ much between functionals and between programs.", "The hull is built from a list of measured and predicted phases of these elements, in the same method. Most of those were relaxed by a learned potential and then loosely by DFT, which in a few left the potential's cell as it was.", "In our tests the cohesive energies of Th to Cm missed by up to 1 eV per atom.", "The density takes Pu's mass number as 244.", "A label such as K1 counts that element's sites, in the structure's order.", "The formation energy is relative to bcc K, distorted δ-Pu (not its usual form, antiferromagnetic in r²SCAN, unlike the real metal) and O₂ molecules.", "A partly filled 5f shell has several states in r²SCAN, and a calculation can end in one that is up to 0.1 eV per atom above the lowest, with another gap and another ranking of the magnetic orders.", "The moments on plutonium are the spins alone, without the orbital moment, which opposes the spin and is usually as large or larger. The real moments on plutonium, and their order, may be quite different, or they may vanish.", "Plutonium has no stable isotope, so this crystal is radioactive.", "Its gap is called direct or indirect in the zone of the magnetic cell, which is twice as large as the crystal's primitive cell and folds its bands. r²SCAN puts the filled 5f levels of plutonium too high and the empty ones too low, so the real gap may be much wider than r²SCAN's, as it was by 1.5 to 2 eV in our tests of three dioxides.", "r²SCAN can choose the wrong magnetic order, or give one to a crystal that really has none."], "structure": {"cell": {"a": 7.325, "b": 10.785, "c": 3.561}, "sites": [["K", "2a", 0, 0, 0], ["K", "4f", 0.25, 0.25, 0.5], ["Pu", "2b", 0.5, 0, 0], ["O", "4h", 0.2958, 0, 0.5], ["O", "4i", 0, 0.3192, 0]], "relaxed_in": "r²SCAN", "before_relaxation": {"source": "a calculated one from the Open Quantum Materials Database", "space_group": "Cmmm", "cell": {"a": 7.306, "b": 10.825, "c": 3.563}, "sites": [["K", "2a", 0, 0, 0], ["K", "4f", 0.25, 0.25, 0.5], ["Pu", "2b", 0.5, 0, 0], ["O", "4h", 0.2918, 0, 0.5], ["O", "4i", 0, 0.3167, 0]]}}, "values": {"formation_energy_eV_per_atom": -2.341, "energy_above_hull_meV_per_atom": 0, "cohesive_energy_eV_per_atom": 4.49, "band_gap_eV": 1.27, "gap_is_direct": false, "least_direct_gap_eV": 1.28, "density_g_per_cm3": 5.02, "volume_Å3_per_atom": 17.58, "magnetic_order": "antiferromagnetic", "kind_of_order_is_decided_in_this_method": true, "net_moment_μB_per_formula_unit": 0.0, "formation_energy_with_spin_orbit_eV_per_atom": -2.382, "band_gap_with_spin_orbit_eV": 1.23, "dimensions_of_bonding": 3, "is_polar": false, "nearest_neighbours_Å": {"Pu–O": 1.95, "K–O": 2.66}, "neighbours": {"K1": "6 O (4 at 2.80 and 2 at 3.44 Å) [KO₆ octahedron, uneven bonds, angles 79 to 101°]", "K2": "6 O (4 at 2.66 and 2 at 2.72 Å)", "Pu": "6 O (2 at 1.95 and 4 at 2.33 Å, the nearest two 180° apart) [PuO₆ octahedron, uneven bonds, angles 80 to 100°]", "O1": "2 Pu at 2.33 Å (100° apart) and 4 K (2 at 2.72 and 2 at 2.80 Å)", "O2": "1 Pu at 1.95 Å and 5 K (4 at 2.66 and 1 at 3.44 Å)"}, "shortest_distances_of_other_pairs_Å": {"K–K": 3.56, "Pu–Pu": 3.56, "K–Pu": 3.66}, "lowest_mixture_of_other_formulas": [{"formula": "K5PuO6", "space_group": "C2/m", "share_of_atoms": 0.5, "formation_energy_eV_per_atom": -2.114, "structure_is_from": "Alexandria"}, {"formula": "K2PuO3", "space_group": "C2/c", "share_of_atoms": 0.5, "formation_energy_eV_per_atom": -2.559, "structure_is_by_analogy": true}], "energy_above_that_mixture_meV_per_atom": -4}, "notes_on_the_results": {"notes": ["Through its 6 O, Pu shares edges with 2 Pu. That count leaves out K.", "Another structure of this formula, one from Alexandria in space group P2/c, lies 3 meV per atom above the crystal, which counts as a tie, and has nearly the same volume.", "The relaxed crystal is itself among the listed phases, one from OQMD."]}, "run_times": {"relaxation_and_ground_state": ["The learned potential PET-OMat, first guess at the structure, which DFT may not use (8 atoms): 9 s on 4 vCPUs (Intel Xeon).", "r²SCAN single point, 12 runs: from 3 s (8 atoms, 105 k-points, light settings) to 27 s (16 atoms, 48 k-points, spin-polarised, light settings) on 4 vCPUs, summing to 2.8 min.", "r²SCAN single point, 11 runs (spin-polarised): from 8 s (16 atoms, 144 k-points) to 52 s (32 atoms, 24 k-points, light settings) on 16 vCPUs, summing to 4.2 min.", "r²SCAN relaxation, 2 runs (spin-polarised): 28 s (8 atoms, 120 k-points, 7 steps) and 51 s (16 atoms, 144 k-points, 4 steps) on 16 vCPUs (Intel Xeon).", "r²SCAN single point with band energies, 2 runs (16 atoms, 144 k-points, spin-polarised): 28 s (bands at 12 k-points) and 40 s (bands at 53 k-points) on 16 vCPUs (Intel Xeon).", "r²SCAN single point with band energies (16 atoms, 3×3×3 k-mesh, bands at 11 k-points, spin-polarised): 15 s on 4 vCPUs (AMD EPYC).", "r²SCAN+SOC single point with band energies (16 atoms, 3×3×3 k-mesh, bands at 11 k-points): 27 s on 16 vCPUs (AMD EPYC).", "Together these used 2.1 vCPU-hours."]}}